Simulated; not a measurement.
{"formula": "TiV5Mn4", "space_group": "P4/mmm", "property": "magnetic moments under pressure", "method": {"name": "r²SCAN, from cells of slightly less and more volume with the shape and atoms relaxed, at 0 K", "program": "dft", "known_error": "In our tests of r²SCAN on three strongly magnetic metals, the net moment's fall with pressure was within 12% of the measured one in two of them, but three times too small in YFe₂, and in 29 crystals whose d ln m/d ln V was 1 or more, another meta-GGA found no magnetic order in half, and typically differed by a factor of two in the rest."}, "notes": ["r²SCAN can give V, Cr or Mn moments that are too large, or that the real metal lacks, and may then make it far too soft. In one test, on ten metals in which a third or more of the atoms were of those elements and had at least 1 μB, three bulk moduli were 24 to 43% below the measured ones, and the rest within 18%.", "The remaining notes are on the crystal's structure and ground state.", "r²SCAN can give a metal moments that are too large, or that the real one lacks, and can choose the wrong order.", "r²SCAN's large moments on V made several metals' volumes over 5% too large in our tests."], "values": {"log_moment_slope_with_log_volume": 2.23, "hydrostatic_bulk_modulus_GPa": 81.9}, "structure": {"cell": {"a": 3.004, "c": 15.199}, "sites": [["Ti", "1a", 0, 0, 0], ["V", "1d", 0.5, 0.5, 0.5], ["V", "2h", 0.5, 0.5, 0.1121], ["V", "2h", 0.5, 0.5, 0.3057], ["Mn", "2g", 0, 0, 0.2075], ["Mn", "2g", 0, 0, 0.4026]], "relaxed_in": "r²SCAN", "starting_structure": "a calculated one from the Alexandria database"}, "ground_state": {"method": "r²SCAN", "program": "dft", "energy_above_hull_meV_per_atom": 25, "magnetic_order": "ferrimagnetic"}, "notes_on_the_results": {"notes": ["With 2% less and more volume (steps of 0.02 in ln V), and the shape and atoms relaxed, in the same magnetic order, the pressure changes by +1.71 and −1.56 GPa, which is a bulk modulus of 81.9 GPa. Each 1% of volume changes a by 0.40% and c by 0.21%.", "The integral of the spin density's size, which is 2.30 μB per atom, changes by −4.61% when squeezed and by +4.33% when stretched, so d ln m/d ln V is 2.23. The net moment changes by −0.035 and +0.054 μB per formula unit."]}, "run_times": {"this_property": ["r²SCAN relaxation in a fixed cell, 5 runs (10 atoms, 676 k-points, spin-polarised): from 29 s (2 steps) to 41 s (3 steps) on 16 vCPUs (Intel Xeon), summing to 2.9 min."]}}